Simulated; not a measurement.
{"series": "MoOCl4*, on the clean faces of conductors", "what_changes": "the face", "about": "These values are gathered from the members' own records, and the series may have further members that aren't given here. A pair of members is compared in the methods that have both. The methods disagree on it if two put it in opposite orders, each by more than any stated margin, and it's otherwise too close to tell if one is within that margin. Signs are counted likewise. A percentage is null where the mean size is within the margin. Agreement between methods doesn't show that they're right.", "quantities": [{"quantity": "the energy of MoOCl4(g) → MoOCl4*, in eV", "methods_and_checks": ["Plane-wave PAW DFT. rev-vdW-DF2 made the structures and vibrations, from starts that learned potentials proposed, and r²SCAN+rVV10, optB88-vdW and RPBE are single points on those structures. optB88-vdW is close kin to rev-vdW-DF2, so their agreement shows little, and RPBE has no dispersion, so it binds large fragments too weakly. A star marks what is adsorbed. Each fragment is alone in its cell on a clean face, where a film that grows is crowded and rough. Energies are electronic, with no zero-point energy unless they say so. Against 9 binding energies of H, O and small molecules on Ru, Rh and Ir, derived from measurements, the mean absolute error was 0.33 eV (29% of the mean size) in rev-vdW-DF2, 0.49 (43%) in r²SCAN+rVV10, 0.33 (29%) in optB88-vdW and 0.29 (25%) in RPBE. In rev-vdW-DF2, all of them were too strong. RPBE's error is mostly that of NH₃ and two alkanes, which it binds too weakly or not at all. In rev-vdW-DF2, 7 differences between them of over 0.2 eV (0.61 on average) were 25% off, and 100% had the right sign. So rev-vdW-DF2 missed our pass mark (0.2 eV and 25%, with differences under 50% off and 85% right in sign). Trends between faces are barely tested. No measured case had a halogen, a precursor or a large ligand, or was on Mo or a compound. In all 26 whole reactions that were checked against tabulated enthalpies (of metal halides, carbonyls and RuO₄), all four methods put the way from the gaseous precursor to the film too far uphill, by a mean 1.6 to 1.9 eV a molecule (47% to 57% of the mean size). Their spread doesn't show this error, and how it's shared among the steps is unknown."], "members": [{"member": "Mo(110)", "note": "In DFT 2 of its 4 starts didn't stay whole, and the lowest of those became MoOCl2* + 2 Cl*, so this minimum may be a high and short-lived one, whose energy is no guide to how strongly the face binds it.", "rev-vdW-DF2": -6.07, "r²SCAN+rVV10": -6.79, "optB88-vdW": -5.98, "RPBE": -3.88}, {"member": "Mo(321)", "rev-vdW-DF2": -6.87, "r²SCAN+rVV10": -7.59, "optB88-vdW": -6.79, "RPBE": -4.65}, {"member": "Mo₃Si(110)", "rev-vdW-DF2": -3.48, "r²SCAN+rVV10": -3.67, "optB88-vdW": -3.5, "RPBE": -1.64}, {"member": "Mo₅Si₃(110)", "rev-vdW-DF2": -3.47, "r²SCAN+rVV10": -3.83, "optB88-vdW": -3.39, "RPBE": -1.52}, {"member": "hexagonal MoSi₂(10-11)", "rev-vdW-DF2": -3.26, "r²SCAN+rVV10": -3.83, "optB88-vdW": -3.27, "RPBE": -1.38}, {"member": "tetragonal MoSi₂(110)", "rev-vdW-DF2": -4.95, "r²SCAN+rVV10": -5.16, "optB88-vdW": -4.93, "RPBE": -3.04}, {"member": "tetragonal MoSi₂(112)", "note": "It moves distant atoms of the slab by up to 0.46 Å, so its energy may include a change of the face itself.", "rev-vdW-DF2": -2.91, "r²SCAN+rVV10": -3.27, "optB88-vdW": -2.97, "RPBE": -1.55}, {"member": "β-Mo₂N(001)", "note": "In DFT 1 of its 3 starts didn't stay whole, and the lowest of those became MoOCl2* + 2 Cl*, so this minimum may be a high and short-lived one, whose energy is no guide to how strongly the face binds it.", "rev-vdW-DF2": -6.29, "r²SCAN+rVV10": -6.99, "optB88-vdW": -6.31, "RPBE": -4.34}], "agreement": {"margin": 0.05, "all methods but RPBE": {"on_each_member's_sign": {"agree": 8, "disagree": 0}, "on_each_pair's_order": {"agree": 25, "disagree": 2, "too_close_to_tell": 1}}, "all methods": {"on_each_member's_sign": {"agree": 8, "disagree": 0}, "on_each_pair's_order": {"agree": 23, "disagree": 3, "too_close_to_tell": 2}}, "r²SCAN+rVV10 against rev-vdW-DF2": {"on_each_member's_sign": {"agree": 8, "disagree": 0}, "on_each_pair's_order": {"agree": 25, "disagree": 1, "too_close_to_tell": 2}, "mean_difference": -0.479, "mean_absolute_difference_as_percent_of_the_mean_size": 10.3, "mean_absolute_difference_in_changes_between_members_as_percent_of_their_mean_size": 14.4}, "optB88-vdW against rev-vdW-DF2": {"on_each_member's_sign": {"agree": 8, "disagree": 0}, "on_each_pair's_order": {"agree": 27, "disagree": 0, "too_close_to_tell": 1}, "mean_difference": 0.02, "mean_absolute_difference_as_percent_of_the_mean_size": 1.0, "mean_absolute_difference_in_changes_between_members_as_percent_of_their_mean_size": 3.6}, "RPBE against rev-vdW-DF2": {"on_each_member's_sign": {"agree": 8, "disagree": 0}, "on_each_pair's_order": {"agree": 25, "disagree": 1, "too_close_to_tell": 2}, "mean_difference": 1.91, "mean_absolute_difference_as_percent_of_the_mean_size": 41.0, "mean_absolute_difference_in_changes_between_members_as_percent_of_their_mean_size": 15.4}}}]}